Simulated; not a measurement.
{"material": "amorphous La₅₂Nb₄₈ oxide", "family": "optical oxide films and glasses", "design": {"base": "La", "second": "Nb", "second_percent": 48, "third": null, "third_percent": 0, "fourth": null, "fourth_percent": 0}, "nominal_atomic_percent": {"La": 17.45, "Nb": 16.11, "O": 66.44}, "method": "One cell of this glass, which learned potentials quenched from the melt and DFT then relaxed. One cell's values scatter about the glass's. Springs kept the hot anions from pairing. So fast a quench leaves more disorder than a real glass has, and the composition may really crystallise or unmix. VASP then calculated the cells in r²SCAN+rVV10 at one k-point, without spin. A cell counts as relaxed if no force is over 0.15 eV/Å. A learned potential proposes how the ions follow a strain or a field, and directions in which it slides are pinned. That can leave one cell's modulus a fifth too high. The moduli are Voigt's averages, an upper bound. Neighbours are counted within 1.32 times the cation's usual distance to its three nearest anions, and their means are over the cations. The mean bond length averages each kind of bond's median. The formation energy is from the elements' crystals and molecules, whose runs had their own cutoff and k-meshes, with no correction. The electrons' responses are plain r²SCAN's. The spectrum is of independent electrons on a finer mesh, with the empty bands raised by HSE06's shift. Tauc's line is fitted where α is 30,000 to 200,000 per cm, and no gap is given where it ends well below the cells' lowest transitions. The index is at 633 nm, from ε∞ in a finite field, with that spectrum's dispersion.", "check_against_measurements": {"summary": "Against measurements on dense films and bulk glasses of oxides and oxynitrides, this method's mean error, and its root-mean-square error in a change, were: density 1% low and 5% (45 cases); Young's modulus 18% low and 21% (29 cases); index 1% high and 3% (34 cases); dielectric constant κ 3% low and 37% (76 cases); Tauc gap 13% low and 23% (31 cases, and 1 with no value). Over amorphous materials of all sorts, they were 1% high and 2% for 50 bond lengths, and 1% high and 13% for 53 coordination numbers. No formation energy or thermal conductivity was compared.", "properties": {"density": {"bar": "met", "least_change_taken_as_resolved": "12%"}, "Young's modulus": {"bar": "missed, with an error in a change of 21% (23% among films), against a bar of 11% and 64% for predicting no change", "least_change_taken_as_resolved": "26%"}, "refractive index": {"bar": "missed, with an error in a change of 4.1% among films, against a bar of 3.5% and 19% for predicting no change", "least_change_taken_as_resolved": "7%"}, "dielectric constant κ": {"bar": "missed, with an error in a change of 37% (45% among films), against a bar of 15% and 90% for predicting no change", "least_change_taken_as_resolved": "57%"}, "Tauc gap": {"bar": "missed, with an error in a change of 23%, against a bar of 9% and 39% for predicting no change", "least_change_taken_as_resolved": "26%"}, "mean bond length": {"bar": "missed, with an error in a change of 2.7% among films, against a bar of 2% and 22% for predicting no change", "least_change_taken_as_resolved": "4%"}, "mean coordination number": {"bar": "missed, with an error in a change of 13% (15% among films), against a bar of 10% and 69% for predicting no change", "least_change_taken_as_resolved": "17%"}}}, "known_limit": "In the comparison with measurements, five of nine films with much La or Zr had a calculated κ of 1.6 to 1.8 times the measured one, though two of LaLuO₃ had a third too little. So a rise in κ that comes from adding either may not be real.", "atoms_in_the_cell": {"La": 18, "Nb": 16, "O": 67}, "density_g_per_cm3": 5.601, "youngs_modulus_gpa": 85.866, "mean_coordination": 6.588, "mean_bond_length_angstrom": 2.299, "formation_energy_ev_per_atom": -3.381, "static_dielectric_constant": 23.086, "refractive_index": 2.106, "tauc_gap_ev": 4.646, "bulk_modulus_gpa": 79.919, "shear_modulus_gpa": 32.502, "electronic_dielectric_constant": 4.262, "hse06_gap_between_levels_at_gamma_ev": 4.523, "failures": [], "structure_from_the_learned_potential": {"cubic_cell_side_angstrom": 11.574, "positions_angstrom": {"La": [[10.58, 5.952, 8.451], [7.81, 11.331, 6.757], [4.456, 4.236, 3.09], [1.84, 3.628, 6.21], [7.843, 4.517, 5.705], [1.608, 8.43, 10.371], [4.32, 1.421, 9.205], [7.607, 0.387, 11.171], [2.166, 4.312, 11.217], [5.406, 7.651, 4.927], [8.438, 8.959, 1.705], [5.05, 9.703, 1.334], [11.166, 6.171, 4.219], [2.984, 10.922, 4.459], [10.766, 0.313, 4.453], [7.093, 1.272, 3.201], [5.925, 8.366, 9.312], [0.551, 0.52, 10.607]], "Nb": [[3.849, 1.333, 1.025], [0.256, 9.491, 2.067], [10.466, 6.173, 0.506], [10.514, 2.489, 7.597], [4.88, 1.885, 5.841], [0.919, 2.814, 2.64], [9.431, 9.142, 9.677], [7.567, 2.604, 8.538], [2.633, 6.967, 7.28], [2.894, 7.297, 2.398], [3.309, 10.158, 7.801], [11.402, 9.386, 7.048], [7.402, 5.899, 2.638], [4.718, 4.881, 8.48], [9.859, 2.765, 0.842], [8.791, 7.82, 5.906]], "O": [[8.129, 2.175, 1.24], [10.539, 2.349, 2.673], [3.687, 6.36, 3.847], [0.141, 3.95, 7.927], [9.891, 5.818, 6.179], [2.654, 5.601, 8.617], [2.361, 10.753, 9.323], [10.856, 8.078, 1.073], [6.524, 2.294, 10.043], [5.427, 6.108, 9.576], [4.959, 0.328, 11.408], [3.177, 8.257, 0.724], [1.294, 1.289, 3.532], [5.324, 0.31, 4.841], [3.877, 8.89, 3.297], [2.666, 1.699, 11.013], [9.226, 10.131, 11.235], [6.502, 9.034, 11.306], [6.251, 4.891, 1.699], [7.063, 10.971, 1.77], [8.691, 6.598, 1.27], [0.4, 2.842, 0.639], [7.577, 9.222, 5.69], [1.588, 6.08, 6.02], [3.397, 8.322, 8.878], [8.55, 0.31, 4.595], [11.353, 1.25, 8.624], [2.972, 5.65, 1.417], [6.275, 5.619, 4.255], [11.2, 9.767, 9.23], [10.263, 10.376, 2.459], [9.978, 1.368, 11.226], [11.427, 2.204, 5.97], [4.032, 3.749, 9.872], [1.078, 4.146, 3.934], [1.434, 10.237, 6.636], [3.46, 2.533, 4.764], [9.482, 7.362, 10.248], [3.457, 11.506, 2.131], [8.74, 2.316, 6.658], [6.177, 1.517, 7.405], [3.509, 8.69, 6.375], [7.377, 6.76, 6.494], [5.056, 10.437, 8.408], [11.328, 5.382, 1.872], [5.201, 2.218, 1.904], [9.723, 8.177, 7.697], [0.986, 10.231, 3.628], [2.699, 2.952, 1.77], [8.67, 4.751, 3.487], [9.145, 3.759, 8.652], [6.113, 2.91, 4.865], [9.018, 7.436, 4.063], [6.562, 7.783, 2.669], [0.368, 6.173, 10.747], [3.542, 0.268, 6.811], [6.396, 4.144, 7.821], [3.895, 2.99, 7.315], [4.388, 6.115, 6.864], [7.888, 9.722, 8.811], [11.02, 8.371, 5.532], [9.709, 4.421, 11.5], [1.13, 7.714, 2.855], [0.998, 10.237, 0.529], [0.911, 7.767, 8.039], [10.234, 10.803, 6.637], [8.453, 0.97, 8.861]]}}, "structure_relaxed_by_dft": {"cubic_cell_side_angstrom": 11.446, "positions_angstrom": {"La": [[10.49, 5.859, 8.352], [7.65, 11.241, 6.67], [4.371, 4.142, 3.111], [1.701, 3.485, 6.194], [7.784, 4.488, 5.669], [1.715, 8.287, 10.256], [4.228, 1.392, 9.111], [7.548, 0.293, 10.973], [2.082, 4.253, 11.11], [5.383, 7.615, 4.906], [8.364, 8.88, 1.794], [5.01, 9.563, 1.229], [10.995, 6.089, 4.08], [2.983, 10.802, 4.401], [10.658, 0.244, 4.445], [7.071, 1.285, 3.161], [6.009, 8.231, 9.048], [0.519, 0.461, 10.539]], "Nb": [[3.788, 1.295, 1.011], [0.275, 9.339, 2.072], [10.289, 6.074, 0.445], [10.282, 2.355, 7.612], [4.803, 1.861, 5.793], [0.835, 2.762, 2.62], [9.402, 9.08, 9.623], [7.427, 2.668, 8.415], [2.585, 6.9, 7.104], [2.919, 7.185, 2.405], [3.315, 10.037, 7.689], [11.291, 9.365, 7.002], [7.288, 5.826, 2.599], [4.594, 4.855, 8.415], [9.706, 2.756, 0.792], [8.715, 7.759, 5.87]], "O": [[7.976, 2.203, 1.158], [10.346, 2.281, 2.64], [3.648, 6.27, 3.883], [0.093, 3.832, 7.923], [9.777, 5.857, 6.075], [2.594, 5.584, 8.534], [2.461, 10.65, 9.245], [10.684, 7.892, 1.247], [6.471, 2.216, 9.929], [5.364, 6.056, 9.506], [4.906, 0.292, 11.25], [3.202, 8.092, 0.675], [1.245, 1.25, 3.526], [5.345, 0.285, 4.832], [3.874, 8.792, 3.246], [2.609, 1.67, 10.89], [9.275, 10.015, 11.209], [6.509, 8.974, 11.053], [6.155, 4.781, 1.688], [7.008, 10.853, 1.728], [8.528, 6.492, 1.188], [0.365, 2.727, 0.608], [7.406, 9.101, 5.699], [1.49, 5.948, 5.951], [3.468, 8.239, 8.718], [8.443, 0.176, 4.519], [11.411, 1.234, 8.545], [2.966, 5.533, 1.443], [6.22, 5.57, 4.243], [11.158, 9.703, 9.17], [10.19, 10.301, 2.431], [9.825, 1.327, 11.097], [11.158, 2.144, 5.948], [3.964, 3.705, 9.811], [0.99, 4.082, 3.934], [1.437, 10.228, 6.558], [3.371, 2.432, 4.708], [9.409, 7.27, 10.157], [3.363, 11.314, 2.065], [8.51, 2.309, 6.504], [6.082, 1.516, 7.384], [3.395, 8.606, 6.199], [7.311, 6.713, 6.568], [5.13, 10.282, 8.101], [11.126, 5.145, 1.782], [5.136, 2.142, 1.931], [9.606, 8.152, 7.662], [1.003, 10.049, 3.64], [2.635, 2.883, 1.782], [8.638, 4.737, 3.434], [8.983, 3.878, 8.393], [6.026, 2.903, 4.8], [8.843, 7.423, 3.99], [6.436, 7.694, 2.593], [0.396, 6.141, 10.626], [3.519, 0.349, 6.754], [6.288, 4.152, 7.724], [3.838, 3.039, 7.237], [4.356, 6.112, 6.789], [7.908, 9.87, 8.82], [10.826, 8.402, 5.453], [9.588, 4.37, 11.187], [1.152, 7.567, 2.853], [1.032, 10.015, 0.517], [0.938, 7.762, 7.905], [10.105, 10.782, 6.679], [8.647, 1.196, 8.684]]}}, "run_times": ["melt and quench on the learned potential PET-MAD-S 1.6 (with VASP's single points, to correct its pressure), 3 runs (101 atoms): 6,764 to 7,270 s each on 4 vCPUs (AMD EPYC).", "r²SCAN+rVV10 relaxation in VASP, 6 runs (101 to 102 atoms): 651 to 4,820 s each on 16 vCPUs (AMD EPYC).", "r²SCAN response to a field in VASP, 4 runs (101 to 102 atoms): 2,461 to 6,335 s each on 16 vCPUs (AMD EPYC, Intel Xeon).", "r²SCAN response to a field in VASP (again, by damped steps, as the Born charges had missed their sum rule) (101 atoms): 6,390 s on 16 vCPUs (AMD EPYC).", "r²SCAN+rVV10 force constants in VASP, 4 runs (101 to 102 atoms): 870 to 1,721 s each on 16 vCPUs (AMD EPYC, Intel Xeon).", "r²SCAN+rVV10 elastic constants in VASP, 6 runs (101 to 102 atoms): 1,267 to 2,349 s each on 16 vCPUs (AMD EPYC, Intel Xeon).", "HSE06 levels in VASP, 4 runs (101 to 102 atoms): 354 to 851 s each on 16 vCPUs (AMD EPYC, Intel Xeon).", "r²SCAN optical spectrum in VASP, 4 runs (101 to 102 atoms): 1,169 to 1,875 s each on 16 vCPUs (AMD EPYC, Intel Xeon).", "melt and quench on the learned potential PET-MAD-S 1.6, 3 runs (101 to 102 atoms): 4,887 to 5,079 s each on 4 vCPUs (Intel Xeon)."]}